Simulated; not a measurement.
{"property": "core-level binding energies and their shifts (XPS)", "surface": "bare cubic TaN(100), distorted", "species": "SiH3(NiPr2) ((diisopropylamino)silane), adsorbed whole. Its Si is bonded to 1 N of the surface; 3 of its H are each bonded to 1 Ta of the surface.", "series": ["Core levels after adsorption of the monoaminosilanes on bare cubic TaN(100), distorted, changing the amino group"], "slab": "The slab was cut from the bulk crystal, with 3 atomic layers. The lowest is held at the bulk's places. The best arrangements from annealing with the learned potential PET-MAD-S were at most 0.01 eV lower in DFT. Here its cell has 48 Ta, 49 N, Si, 17 H and 6 C in all, on 1.54 nm², which makes 0.65 of the added species per nm². Real cubic TaN has vacancies. This perfect, thin slab distorts, which lifts one top N in four and lowers the energy by about 0.17 eV for each top Ta. That pattern is this cell's, not a measured one, and an adsorbate can change it. The clean face is metastable, as a rearranged form of a slab of 64 atoms lies about 0.9 eV lower in r²SCAN+rVV10.", "definition": "A binding energy is the energy that takes one electron out of that atom's core shell, with the other electrons relaxed and the nuclei held, as in the main line of an X-ray photoelectron spectrum (XPS). It counts from the Fermi level. For a shift from a gas, the clean face's work function is added. A shift is this line less the other, so that a positive one is a higher binding energy. Its initial-state part is the change in the depth of the shell's Kohn–Sham level without a hole, and its final-state part is the rest, which is negative where the hole is better screened. Satellites, multiplets and vibrations are left out.", "method": "Plane-wave PAW DFT in VASP 6.6.1, in r²SCAN, RPBE and PBEsol, all on that one structure, with a cutoff of 450 eV, real-space projectors, Gaussian smearing of 0.15 eV, a Γ-centred 3×3 mesh, and the Coulomb kernel cut off across the vacuum. The PAW files are Ta_pv, N_GW, Si_GW, H and C. Each energy is the difference of two self-consistent total energies, with and without the hole (ΔSCF). The hole is spherical and has no spin, and the rest of the core is frozen. The runs have no spin. The electron goes to the Fermi level. Our own classical correction, for a charge and its mirror image with the calculated dipole, takes out the repulsion of the hole's periodic images. Charges are Bader's, from critic2, and count the hole's own. They're only a rough guide to a shift, since a hole makes its atom's basin swell, and the border between two atoms of one element moves easily. So a species' gain of Bader electrons overstates what the hole draws from the slab, most of all where its atom is bonded to the surface. A bond here is a distance within about 0.4 Å of the sum of two covalent radii.", "scale": "The calculation gives only differences, so each functional is made to match one measured line of each element, which no shift depends on: Si 2p3/2 at 107.1 eV in SiH4 gas (our estimate from the 107.3 eV that Ozaki et al., 2016 give for Si 2p, which we take for the doublet's centre); N 1s at 405.52 eV in NH3 gas (as given by Jana and Herbert, 2023); C 1s at 290.84 eV in CH4 gas (as given by Wang and Chong, 2025); Ta 4f7/2 at 21.6 eV from the Fermi level in tantalum (as given by the X-Ray Data Booklet).", "known_errors": "Our lab check was on faces of metals, clean and with atoms or small molecules. r²SCAN missed 19 measured shifts of the substrate's own top atoms by 0.07 eV on average, or 20% of their mean size (RPBE by 0.06 eV and PBEsol by 0.06 eV), and by 0.1 at most, and had the right sign in 15 of the 15 of 0.2 eV or more. It missed 34 binding energies by 0.20 eV on average, or 0.05% (RPBE by 0.26 eV and PBEsol by 0.27 eV), and by 0.7 at most. In a change of those from one species or surface to another it missed by 0.29 eV, or 23% of the changes' mean size. That met our own marks. It had no case like this one, with such a species on this sort of substrate, so these values' errors may be larger. The scale of Ta is set in a metallic crystal, and carries over to other materials less well. On such scales r²SCAN's binding energies of gases were off from measurements by -0.1 to +0.1 eV for Sn, -1.2 to -0.3 eV for Ti, -1.1 to -0.3 eV for Cr, +0.3 to +0.4 eV for Fe and +0.2 to +0.9 eV for Co (at most 0.3%), and no other element was tested. A distance between such a line and another element's has that error too, and shifts between like compounds should be surer. On the molecules by which we chose the PAW files, r²SCAN's shifts differed on average from those of all-electron PySCF, whose whole core relaxes, by 0.18 eV for Si (7%; 6 molecules; 0.11 eV in the final-state part alone), 0.04 eV for N (1%; 8 molecules; 0.02 eV in the final-state part alone), 0.05 eV for C (1%; 10 molecules; 0.03 eV in the final-state part alone) and 0.19 eV for Ta (6%; 3 molecules; 0.07 eV in the final-state part alone). In tests on Al, Cu or Ru, a line moved by 0.02 eV on average and 0.07 at most with the holes twice as far apart, at the same coverage (6 holes, in PBEsol); by 0.01 eV on average and 0.02 at most with a finer k-mesh (6 holes, in PBEsol); by 0.04 eV on average and 0.14 at most with a cutoff of 600 eV and exact projectors (6 holes, in r²SCAN). At the top of a tall species the holes' distance moved one by 0.11 eV. No thicker slab of a metal was tested. No shift of a surface species from a free molecule was checked against measurements, and such a one also has the error of the face's vacuum level. The lines are for this coverage, and include the field of the species in the other cells. In three PBEsol tests outside metals, a quarter of the coverage moved a line by 0.14 to 0.37 eV, or 14 to 27% of the species' change to the vacuum level. A line also depends on its structure: bonds 0.02 Å shorter moved one molecule's Hf 4f by 0.22 eV.", "substrate": {"about": "Its own lines are of a hole in a supercell of 128 atoms of the bulk crystal, at the slab's calculated lattice. The scales' crystals have lattices of their own, so even a pure metal's line can differ a little from the one that sets its scale.", "doubt": "Ta's levels in the clean slab's middle lie 0.8 eV higher than the bulk's, from the Fermi level in r²SCAN. So the slab is probably too thin, or too distorted, and its lines and shifts may be off by as much.", "binding_energy_eV": {"Ta 4f7/2": {"r²SCAN": 24.02, "RPBE": 23.92, "PBEsol": 23.89}, "N 1s": {"r²SCAN": 398.42, "RPBE": 398.45, "PBEsol": 398.64}}, "clean_face's_work_function_eV": {"r²SCAN": 3.28, "RPBE": 3.18, "PBEsol": 3.49}, "work_function_with_the_species_in_r²SCAN_eV": 2.98}, "lines": [{"line": "Si 2p3/2", "atom": "Si1", "which_is": "Si in SiH3(NiPr2), bonded to 3 H and N, and to N of the surface", "atoms_like_it_with_itself": 1, "bond_lengths_ang": {"H": [1.56, 1.64, 1.65], "N": [1.74], "surface N": [1.75]}, "height_over_the_clean_face's_outermost_heavy_atom_ang": 1.2, "binding_energy_eV": {"r²SCAN": 101.79, "RPBE": 101.68, "PBEsol": 101.6}, "shifts": [{"from": "free SiH3(NiPr2)'s Si bonded to 3 H and N", "eV": {"r²SCAN": -1.34, "RPBE": -1.49, "PBEsol": -1.3}, "initial-state_part_in_r²SCAN_eV": 1.44, "final-state_part_in_r²SCAN_eV": -2.78}], "in_r²SCAN": {"bader_charge_without_and_with_the_hole_e": [2.83, 2.09], "species'_gain_of_bader_electrons_with_the_hole": 0.76, "correction_for_the_hole's_images_already_included_eV": -0.01}}, {"line": "N 1s", "atom": "N2", "which_is": "N in SiH3(NiPr2), bonded to 2 C and Si", "atoms_like_it_with_itself": 1, "bond_lengths_ang": {"C": [1.49, 1.49], "Si": [1.74]}, "height_over_the_clean_face's_outermost_heavy_atom_ang": 2.4, "doubt": "With a hole in every cell the work function is under 2 eV, so the species probably draws too many electrons. In one such test, putting the holes twice as far apart cut those by 30%, and the line by 0.11 eV.", "binding_energy_eV": {"r²SCAN": 399.09, "RPBE": 399.05, "PBEsol": 399.09}, "shifts": [{"from": "the substrate's own line", "eV": {"r²SCAN": 0.67, "RPBE": 0.6, "PBEsol": 0.45}, "initial-state_part_in_r²SCAN_eV": -0.6, "final-state_part_in_r²SCAN_eV": 1.27}, {"from": "free SiH3(NiPr2)'s N bonded to 2 C and Si", "eV": {"r²SCAN": -1.26, "RPBE": -1.36, "PBEsol": -1.23}, "initial-state_part_in_r²SCAN_eV": 0.98, "final-state_part_in_r²SCAN_eV": -2.24}], "in_r²SCAN": {"bader_charge_without_and_with_the_hole_e": [-1.51, -1.32], "species'_gain_of_bader_electrons_with_the_hole": 0.44, "correction_for_the_hole's_images_already_included_eV": -0.06}}, {"line": "C 1s", "atom": "C3", "which_is": "C in SiH3(NiPr2), bonded to H, N and 2 C", "atoms_like_it_with_itself": 2, "bond_lengths_ang": {"H": [1.09], "N": [1.49], "C": [1.52, 1.53]}, "height_over_the_clean_face's_outermost_heavy_atom_ang": 2.9, "doubt": "With a hole in every cell the work function is under 2 eV, so the species probably draws too many electrons. In one such test, putting the holes twice as far apart cut those by 30%, and the line by 0.11 eV.", "binding_energy_eV": {"r²SCAN": 286.62, "RPBE": 286.58, "PBEsol": 286.51}, "shifts": [{"from": "free SiH3(NiPr2)'s C bonded to H, N and 2 C", "eV": {"r²SCAN": -1.46, "RPBE": -1.52, "PBEsol": -1.43}, "initial-state_part_in_r²SCAN_eV": 0.24, "final-state_part_in_r²SCAN_eV": -1.7}], "in_r²SCAN": {"bader_charge_without_and_with_the_hole_e": [0.39, -0.72], "species'_gain_of_bader_electrons_with_the_hole": 0.37, "range_of_the_like_atoms'_initial-state_shifts_from_this_one_eV": [0.0, 0.14], "correction_for_the_hole's_images_already_included_eV": -0.1}}, {"line": "C 1s", "atom": "C4", "which_is": "C in SiH3(NiPr2), bonded to 3 H and C", "atoms_like_it_with_itself": 4, "bond_lengths_ang": {"H": [1.09, 1.09, 1.09], "C": [1.53]}, "height_over_the_clean_face's_outermost_heavy_atom_ang": 3.2, "doubt": "With a hole in every cell the work function is under 2 eV, so the species probably draws too many electrons. In one such test, putting the holes twice as far apart cut those by 30%, and the line by 0.11 eV.", "binding_energy_eV": {"r²SCAN": 285.67, "RPBE": 285.64, "PBEsol": 285.5}, "shifts": [{"from": "free SiH3(NiPr2)'s C bonded to 3 H and C", "eV": {"r²SCAN": -1.35, "RPBE": -1.44, "PBEsol": -1.35}, "initial-state_part_in_r²SCAN_eV": 0.29, "final-state_part_in_r²SCAN_eV": -1.64}], "in_r²SCAN": {"bader_charge_without_and_with_the_hole_e": [0.04, -1.12], "species'_gain_of_bader_electrons_with_the_hole": 0.38, "range_of_the_like_atoms'_initial-state_shifts_from_this_one_eV": [-0.04, 0.05], "correction_for_the_hole's_images_already_included_eV": -0.09}}, {"line": "N 1s", "atom": "N5", "which_is": "surface N bonded to 5 Ta, and to Si of the species", "atoms_like_it_with_itself": 1, "bond_lengths_ang": {"Ta": [2.25, 2.36, 2.38, 2.42, 2.47], "species Si": [1.75]}, "height_over_the_clean_face's_outermost_heavy_atom_ang": -0.6, "binding_energy_eV": {"r²SCAN": 397.85, "RPBE": 397.87, "PBEsol": 398.06}, "shifts": [{"from": "the substrate's own line", "eV": {"r²SCAN": -0.58, "RPBE": -0.58, "PBEsol": -0.57}, "initial-state_part_in_r²SCAN_eV": -0.84, "final-state_part_in_r²SCAN_eV": 0.26}], "in_r²SCAN": {"bader_charge_without_and_with_the_hole_e": [-2.0, -1.6], "correction_for_the_hole's_images_already_included_eV": 0.0}}, {"line": "Ta 4f7/2", "atom": "Ta6", "which_is": "surface Ta bonded to H and 5 N", "atoms_like_it_with_itself": 3, "bond_lengths_ang": {"H": [2.0], "N": [2.17, 2.2, 2.23, 2.28, 2.36]}, "height_over_the_clean_face's_outermost_heavy_atom_ang": -0.6, "binding_energy_eV": {"r²SCAN": 23.75, "RPBE": 23.62, "PBEsol": 23.58}, "shifts": [{"from": "the substrate's own line", "eV": {"r²SCAN": -0.28, "RPBE": -0.3, "PBEsol": -0.31}, "initial-state_part_in_r²SCAN_eV": -0.39, "final-state_part_in_r²SCAN_eV": 0.11}], "in_r²SCAN": {"bader_charge_without_and_with_the_hole_e": [1.74, 1.23], "range_of_the_like_atoms'_initial-state_shifts_from_this_one_eV": [-0.04, 0.04], "correction_for_the_hole's_images_already_included_eV": 0.0}}], "agreement_of_the_functionals": {"shifts_whose_sign_they_agree_on": 7, "shifts_whose_sign_they_disagree_on": 0, "their_mean_span": "0.11 eV, or 11% of the shifts' mean size"}, "clean_face's_top_atoms'_binding_energies_in_r²SCAN_eV": ["N bonded to 5 Ta, 0.0 Å deep: 397.65", "Ta bonded to 5 N, 0.7 Å deep: 23.85", "N bonded to 5 Ta, 0.6 Å deep: 397.33"], "structure": {"about": "In Å, with z along the outward normal. The atoms with lines are numbered, and the rest of the species and the slab's nearest atoms follow.", "cell_ang": [[12.409, 0.0, 0.0], [0.0, 12.409, 0.0], [0.0, 0.0, 20.0]], "atoms": ["Si1 0.00 0.00 0.00", "N2 0.94 -0.84 1.20", "C3 2.23 -0.28 1.67", "C4 3.25 -1.36 2.00", "N5 0.11 -0.12 -1.75", "Ta6 -1.61 -1.73 -1.83", "H -1.11 1.07 0.23", "H -1.14 -1.18 0.03", "H 1.10 1.23 0.01", "C 2.03 0.69 2.83", "C 0.31 -1.77 2.18", "C -1.01 -1.25 2.76", "C 0.18 -3.20 1.66", "H 3.02 -1.90 2.93", "H 3.33 -2.09 1.19", "H 4.23 -0.90 2.14", "H 2.64 0.28 0.83", "H 1.62 0.19 3.71", "H 1.36 1.51 2.55", "H 2.99 1.13 3.13", "H 1.01 -1.81 3.02", "H -1.82 -1.28 2.02", "H -0.91 -0.23 3.11", "H -1.32 -1.88 3.60", "H 1.13 -3.55 1.27", "H -0.14 -3.86 2.47", "H -0.57 -3.26 0.87", "Ta 1.77 1.59 -1.83", "N -3.04 -3.22 -1.16", "N -1.46 -1.82 -4.02", "Ta -1.65 1.61 -1.84", "N -3.09 -0.08 -1.58", "Ta -0.09 -0.11 -3.98", "N 0.12 -3.22 -1.72", "Ta 1.83 -1.83 -1.85", "N 3.18 -0.12 -1.60", "N 3.24 -3.25 -1.13", "N 0.08 3.05 -1.72", "Ta -4.45 -1.75 -1.86", "Ta -2.86 -0.10 -3.86", "Ta -1.59 -4.66 -1.89", "Ta -3.12 -3.20 -3.89", "N 1.63 -1.46 -3.96", "N 1.62 1.26 -3.97", "N 3.23 3.03 -1.18", "N -3.06 3.06 -1.13", "Ta 0.25 -3.17 -3.96", "N -1.44 1.61 -4.00", "Ta 4.65 -1.76 -1.88", "Ta 1.78 -4.67 -1.85", "N -1.44 -4.57 -4.00"]}, "run_times": ["the ground state of a slab in VASP, in PBEsol and then RPBE and then r²SCAN (121 atoms): 2,113 s on 16 vCPUs (AMD EPYC).", "a core hole of a slab in VASP, in PBEsol and then RPBE and then r²SCAN, 6 runs (121 atoms): 2,065 to 3,428 s each on 16 vCPUs (AMD EPYC, Intel Xeon)."]}